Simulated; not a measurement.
{"formula": "La2O2(CN2)", "space_group": "P-3m1", "property": "Seebeck coefficient against doping and temperature", "of": {"carriers": "holes"}, "method": {"name": "Boltzmann equation at a constant relaxation time, on HSE06's bands with spin–orbit coupling, as our own script fitted them to its levels and r²SCAN's", "program": "The DFT code and BoltzTraP2 26.3.1", "known_error": "In our only tests with gaps over 1 eV in r²SCAN, on three oxides and TiCoSb, whose gaps reach 2.2 eV, it fell short of all 14 measured coefficients, typically by a third. Our checks add no k-points between the lines that a note describes, so a value can occasionally be off by several times what they show, above all where many bands cross near an edge, as in a supercell."}, "notes": ["Each mass is that of one parabolic band with as many holes and the same conductivity or Seebeck coefficient.", "The values without an axis are for grains of all orientations side by side.", "While one sign of carrier conducts, the coefficient depends on how the relaxation time changes with energy, and not on its length. The second set of values has scattering in proportion to the density of states, which in doped crystals missed measurements by more, nearly always falling short, and sometimes had the wrong sign.", "Doping only moves the Fermi level in the static crystal's bands, which is crude at 10²¹ per cm³. Phonon drag and polarons are left out, and whether the crystal can be so doped or so heated isn't calculated.", "The remaining notes are on the crystal's structure and ground state.", "The gap in r²SCAN is typically 20 to 30% too narrow, by our tests."], "caution": "Some of these results are doubtful; see the notes after them.", "values": {"net_doping_per_cm3": [1e+18, 1e+19, 1e+20, 1e+21], "seebeck_coefficient_microvolt_per_K": {"300 K": [813, 614, 416, 220], "600 K": [856, 658, 459, 259], "900 K": [875, 677, 478, 278]}, "seebeck_coefficient_with_scattering_by_density_of_states_microvolt_per_K": {"300 K": [760, 561, 366, 189], "600 K": [838, 640, 441, 245], "900 K": [868, 670, 471, 272]}, "seebeck_coefficient_by_axis_microvolt_per_K": {"a": {"300 K": [780, 582, 385, 203], "600 K": [863, 665, 467, 270], "900 K": [888, 690, 491, 292]}, "c": {"300 K": [820, 622, 423, 223], "600 K": [855, 656, 458, 256], "900 K": [873, 674, 476, 275]}}, "conductivity_over_relaxation_time_1e18_per_ohm_m_s": {"300 K": [0.0092, 0.092, 0.93, 10], "600 K": [0.0096, 0.096, 0.96, 9.6], "900 K": [0.0085, 0.085, 0.85, 8.4]}, "conductivity_over_relaxation_time_by_axis_1e18_per_ohm_m_s": {"a": {"300 K": [0.0025, 0.025, 0.25, 2.4], "600 K": [0.0024, 0.024, 0.24, 2.4], "900 K": [0.0022, 0.022, 0.22, 2.2]}, "c": {"300 K": [0.023, 0.23, 2.3, 25], "600 K": [0.024, 0.24, 2.4, 24], "900 K": [0.021, 0.21, 2.1, 21]}}, "fermi_level_below_the_valence_band_top_eV": {"300 K": [-0.17, -0.11, -0.05, 0.02], "600 K": [-0.39, -0.27, -0.15, -0.03], "900 K": [-0.63, -0.45, -0.28, -0.09]}, "conductivity_mass_in_electron_masses": {"300 K": [3.1, 3.0, 3.0, 2.8], "600 K": [2.9, 2.9, 2.9, 2.9], "900 K": [3.3, 3.3, 3.3, 3.4]}, "seebeck_mass_in_electron_masses": {"300 K": [12, 12, 12, 11], "600 K": [8.3, 8.3, 8.3, 7.9], "900 K": [6.4, 6.4, 6.4, 6.1]}, "highest_power_factor_over_relaxation_time_1e10_W_per_m_K2_s": {"300 K": 49, "600 K": 64, "900 K": 65}, "doping_at_that_power_factor_per_cm3": {"300 K": 1e+21, "600 K": 1e+21, "900 K": 1e+21}, "seebeck_coefficient_at_that_power_factor_microvolt_per_K": {"300 K": 220, "600 K": 259, "900 K": 278}, "gap_of_these_bands_eV": 5.04}, "structure": {"cell": {"a": 3.999, "c": 8.404}, "sites": [["La", "2d", "1/3", "2/3", 0.3173], ["C", "1a", 0, 0, 0], ["O", "2d", "1/3", "2/3", 0.6034], ["N", "2c", 0, 0, 0.1462]], "relaxed_in": "r²SCAN", "starting_structure": "a calculated one, made by putting other elements into a structure from the Materials Project or the Crystallography Open Database and relaxing it with the learned potential PET-OMat"}, "ground_state": {"method": "r²SCAN", "program": "dft", "energy_above_hull_meV_per_atom": 0, "magnetic_order": "none"}, "notes_on_the_results": {"notes": ["The bands are r²SCAN's, corrected by a fit to HSE06's own levels at 77 k-points. Near the edges the fit misses a point that is left out of it by about 6 meV, on average.", "The bands have a gap of 5.04 eV, against a gap of 4.07 eV in r²SCAN with spin–orbit coupling. HSE06 places f bands only roughly, so these results would be unreliable if the narrow f bands of La lay near a band edge, which this calculation doesn't tell.", "Within 0.3 eV of their top, the valence bands have maxima at Γ (one valley), at Γ (one valley, 0.07 eV lower) and at K (2 valleys, 0.20 eV lower). Valleys with a barrier of under 15 meV between them count as one. Where two bands cross, the interpolation can make the crossing look like a valley.", "The sums count the calculated bands' states within 1.2 eV of the band edges, with BoltzTraP2's limit on the Fermi function's argument (fd._FD_XMAX) set to 60. For the second set, our script finds the mean squared velocity at each energy in bins of 0.005 meV, on up to eight randomly shifted k-meshes.", "BoltzTraP2 interpolated the bands from 1,344 k-points that symmetry leaves distinct, and misses further points near the edges by about 1 meV. The crystal's lattice planes lie up to 8.4 Å apart, so each k-point near a band edge was put on a line of 16 across the zone, at right angles to those planes. As a check, the sums were repeated with lines of half as many, and with a Fourier series that is smoother from one line to the next, each time with other random shifts. That changes the given tables of Seebeck coefficients and conductivities by 1% or less, with a coefficient's size taken as at least 86 μV/K and at most 500.", "The highest power factor is sought among the dopings of 10¹⁷ to 10²¹ per cm³ that give the coefficient the carriers' own sign, and leave the Fermi level within 0.5 eV of the gap. At 300, 600 and 900 K it is still rising at one of those limits."]}, "run_times": {"this_property": ["r²SCAN+SOC single point with band energies, 2 runs (7 atoms, 108 k-points): 10 s (bands at 54 k-points) and 13 s (bands at 169 k-points) on 16 vCPUs (AMD EPYC).", "r²SCAN+SOC single point with band energies, 2 runs (7 atoms, 108 k-points): 10 s (bands at 16 k-points) and 11 s (bands at 12 k-points) on 4 vCPUs (AMD EPYC).", "Gaussian-process model of a hybrid's correction to the bands, 4 runs: 1 to 2 s each on 4 vCPUs (Intel Xeon), summing to 7 s.", "HSE06+SOC single point with band energies, 3 runs (7 atoms, 75 k-points, light settings): from 56 s to 63 s (both of those: bands at 20 k-points) on 16 vCPUs (AMD EPYC), summing to 3.0 min.", "r²SCAN+SOC single point with band energies, 6 runs (7 atoms, 108 k-points): from 11 s (bands at 191 k-points) to 14 s (bands at 192 k-points) on 16 vCPUs (Intel Xeon), summing to 75 s.", "BoltzTraP2, band interpolation and Boltzmann transport, 3 runs (7 atoms, 5 bands): from 14 s (680 irreducible k-points) to 21 s (1,344 irreducible k-points) on 4 vCPUs (AMD EPYC), summing to 56 s.", "BoltzTraP2, band interpolation and search for valleys (7 atoms, 5 bands, 203 irreducible k-points): 3 s on 4 vCPUs (AMD EPYC).", "Together these used 79 vCPU-minutes."]}}